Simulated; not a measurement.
{"property": "hyperfine couplings of a paramagnetic defect, as ESR and ENDOR would see them", "host": "3C-SiC", "formula": "SiC", "defect": "an interstitial H", "symbol": "H_i", "charge": 0, "spin_S": "1/2", "method": "Every coupling is calculated by DFT, and not measured, in the plane-wave PAW program VASP 6.6.1 (a patched build), with the tensors as in Szász, Hornos, Marsman and Gali (Phys. Rev. B 88, 075202). Each is under its method's name: the screened hybrid HSE06; DD-PBE0, an unscreened hybrid with a share of 1/ε∞ = 0.153 of exact exchange (with ε∞ from r²SCAN in our DFT code); the meta-GGA r²SCAN; or the GGA PBEsol. With less exact exchange a trapped carrier tends to spread further. The cell has 216 sites, on r²SCAN's lattice from our DFT code, with the Γ point alone, a cutoff of 400 eV and the PAW files C, H and Si_GW. The starting structure and the spin came from an earlier search over sites, shapes and spins, in r²SCAN and HSE06 in our DFT code. HSE06 relaxed it at that spin, aiming at forces under 0.05 eV/Å. Each method was then made self-consistent at that one structure and spin, from HSE06's orbitals. The contact term includes VASP's perturbative term for the core's polarisation at C, which VASP finds with a GGA's potential in every method. It leaves out the frozen core's polarisation at Si. The calculation is scalar-relativistic, with no spin–orbit coupling, and so has no g shift and no orbital term. It has no vibrations either. Nuclear spins, moments and abundances are from EasySpin's table, after Stone (IAEA INDC(NDS)-0658 and 0650).", "lab_check": "For nuclei other than transition-metal guests' own, the method passed its check against 73 measured couplings of 45 centres: HSE06's median error in a coupling's size was 7%, with 65 within 30%. DD-PBE0's was 7%, r²SCAN's 10% and PBEsol's 19%. HSE06's median error in 16 measured quadrupole couplings' sizes was 8%, and 58 of 71 centres had the point group of their source's model. Signs weren't checked, and many of the measured values were read from abstracts or from others' tables. Another 8 measured centres have no finished calculation.", "known_error": "In tests in HSE06 on a few centres, the largest coupling of the atom with the most spin changed by up to 7% in a cell twice as large (5 centres, in SiC, AlN, Si₃N₄ and HfO₂), by up to 3% with a higher cutoff and finer grids (9 centres), and by under 1% when relaxed further (10). In the first two of those tests, weaker couplings changed by up to 11% and 6%. All of those were at the Γ point. For five more centres in smaller cells of InGaZnO₄, In₂O₃ and ZnO, three of them at a mean-value point, the higher cutoff and finer grids changed none by over 4%. In narrower gaps the spin reaches further, and the errors are larger: for Se⁺ in Si, in PBEsol, 512 sites on a mesh changed the nearest Si's coupling by about 20%, and a weaker one by over a factor of two. Each PAW file was tested on a few small radicals or free ions, against all-electron X2C in PySCF in the same functional, with the coupling's operator by our own code. Each isotope below has VASP's error in a for the worst test with s-like spin, and for the worst with pure p or d spin, whose a comes from polarisation alone, where there was such a test. Those errors are percentages of the all-electron HSE06 value, and a positive one lies on the side away from zero. With p or d spin, much of r²SCAN's and PBEsol's difference from HSE06 in a is this error in the core's treatment, so b and the atoms' spins compare the functionals more fairly. The field gradients weren't tested in that way. Quadrupole couplings of B, Zn, Ga, Ge and In may be somewhat off. Searching 61 defects again, with three times the random moves, found a lower state at 7 of their 183 stable charges (4%).", "definitions": "Couplings are for H = S·A·I, with the state's whole spin S, and include the sign of the isotope's magnetic moment. The isotropic part a is the contact term. The axial part b is half of the dipolar principal value of largest size, so an axial tensor has a + 2b along its axis and a − b across it. At g = 2, 28.0 MHz splits a line by 1 mT. Vzz is the electric field gradient's principal value of largest size, and η is |Vxx − Vyy|/|Vzz|. In the methods other than HSE06, b and Vzz are from the principal values whose axes lie nearest to HSE06's. An atom's spin is the net spin, in electrons, of all the space that is nearer to it than to any other atom, so a vacancy's is shared among its neighbours. The parts by angular momentum are those within its PAW sphere, which misses much of a diffuse orbital and can take in some of a neighbour's. Places are in Å from the defect's middle. They and the axes are in the Cartesian frame of the primitive cell below. A small v is a vacancy.", "notes": ["In the search this charge was never the lowest, at any Fermi level in the gap, so it would be seen only out of equilibrium, as after light or irradiation.", "In HSE06 31% of the net spin lies on the half of the cell's atoms that are furthest from the defect and from its main spins, so the cell is too small for this state, and its couplings would be quite different in a real crystal.", "No mesh was run in this host to show the one k-point's error. In most centres in 4H-SiC a mesh moves some shell's coupling by over a tenth in PBEsol, so some here are probably as rough."], "structure_in_HSE06": {"in_words": "One H lies between the sites, with 1 C at 1.08 Å. Of the host's other atoms, these have drawn apart: Si–C from 1.89 to 2.74 Å.", "atoms_as_element_x_y_z_spin": ["H 0.00 0.00 0.00 0.02", "C 0.64 0.64 0.59 0.01", "Si -0.95 -0.94 -0.99 0.12", "Si 1.62 -0.61 1.58 0.01", "Si -0.62 1.63 1.58 0.01", "Si 1.61 1.62 -0.66 0.01", "C -1.75 -1.74 0.42 0.01", "C 0.47 -1.74 -1.80 0.01", "C -1.75 0.48 -1.80 0.01"]}, "spin_on_all_atoms_by_element": {"HSE06": {"C": 0.22, "H": 0.02, "Si": 0.77}, "DD-PBE0": {"C": 0.22, "H": 0.02, "Si": 0.76}, "r²SCAN": {"C": 0.23, "H": 0.02, "Si": 0.76}, "PBEsol": {"C": 0.25, "H": 0.01, "Si": 0.73}}, "isotopes": {"¹H": {"I": "1/2", "γ/2π_MHz/T": 42.577, "natural_abundance_percent": 99.9885, "tests_on_radicals": {"with s-like spin": {"all_electron_a_in_HSE06_MHz": 1440, "VASP's_error_percent": {"HSE06": 0, "r²SCAN": 1, "PBEsol": 0}}}}, "²⁹Si": {"I": "1/2", "γ/2π_MHz/T": -8.465, "natural_abundance_percent": 4.6832, "tests_on_radicals": {"with s-like spin": {"all_electron_a_in_HSE06_MHz": -416, "VASP's_error_percent": {"HSE06": 1, "r²SCAN": -5, "PBEsol": 2}}, "with pure p spin": {"all_electron_a_in_HSE06_MHz": -145, "VASP's_error_percent": {"HSE06": 3, "r²SCAN": -15, "PBEsol": 8}}, "VASP's_error_in_b_in_HSE06_percent": -1}}, "¹³C": {"I": "1/2", "γ/2π_MHz/T": 10.708, "natural_abundance_percent": 1.07, "tests_on_radicals": {"with s-like spin": {"all_electron_a_in_HSE06_MHz": 288, "VASP's_error_percent": {"HSE06": 1, "r²SCAN": 9, "PBEsol": 5}}, "with pure p spin": {"all_electron_a_in_HSE06_MHz": 83.2, "VASP's_error_percent": {"HSE06": 5, "r²SCAN": 40, "PBEsol": 19}}, "VASP's_error_in_b_in_HSE06_percent": 3}}}, "about_the_shells": "No symmetry was imposed on the runs. The approximate point group has those of the crystal's operations that keep the nearby atoms within 0.07 Å (0.2 Å in a flexible network, if its bonds match), and the main spins and their couplings within 15%, in HSE06 or on a mesh if one was run. Spins and tensors are averaged over it, since the supercell and its k-point often have less symmetry than the defect. Where they split like nuclei by more than that, the group found is too low. A shell is the nuclei of one element that lie about as far from the defect's middle and whose principal values match within about 5% of the largest, by symmetry or by chance. Its values are their mean, and its place, neighbours and axis are those of one of them. Only the defect's own atoms, those with the most spin and the most strongly coupled are given, and none that lies nearly as close to the defect's image in the next cell. The values are for one frozen structure, whose spin can be gathered on fewer atoms than ESR finds. A real centre that hops or tunnels between like distortions shows their average, and one on another of the host's sites may differ.", "shells": [{"nucleus": "¹H", "count": 1, "role": "the defect's own", "place_Å": "0.00 0.00 0.00", "from_the_nearest_atom_with_the_most_spin_Å": 1.66, "neighbours": "1 C at 1.08 Å and 1 Si at 1.66 Å", "spin_on_each_atom": {"HSE06": 0.017, "DD-PBE0": 0.016, "r²SCAN": 0.018, "PBEsol": 0.013}, "spin_in_its_sphere_in_HSE06": {"s": -0.001, "p": 0.003}, "isotropic_a_MHz": {"DD-PBE0": -4.68, "r²SCAN": -6.72, "PBEsol": -2.0}, "axial_b_MHz": {"HSE06": 4.23, "DD-PBE0": 3.98, "r²SCAN": 4.91, "PBEsol": 3.04}, "principal_values_in_HSE06_MHz": [-9.76, -9.76, 2.94], "axis_of_b_in_HSE06": "0.58 0.58 0.57"}, {"nucleus": "²⁹Si", "count": 1, "role": "the one with the most spin in HSE06", "place_Å": "-0.95 -0.94 -0.99", "neighbours": "1 H at 1.66 Å and 3 C at 1.82 Å", "spin_on_each_atom": {"HSE06": 0.124, "DD-PBE0": 0.117, "r²SCAN": 0.143, "PBEsol": 0.09}, "spin_in_its_sphere_in_HSE06": {"s": 0.006, "p": 0.058, "d": 0.003}, "isotropic_a_MHz": {"DD-PBE0": -39.2, "r²SCAN": -59.8}, "axial_b_MHz": {"HSE06": -19.3, "DD-PBE0": -18.4, "r²SCAN": -22.1, "PBEsol": -14.3}, "principal_values_in_HSE06_MHz": [-82.4, -24.4, -24.4], "axis_of_b_in_HSE06": "0.58 0.58 0.58"}, {"nucleus": "¹³C", "count": 1, "place_Å": "0.64 0.64 0.59", "from_the_nearest_atom_with_the_most_spin_Å": 2.74, "neighbours": "1 H at 1.08 Å and 3 Si at 1.87 Å", "spin_on_each_atom": {"HSE06": 0.013, "DD-PBE0": 0.012, "r²SCAN": 0.015, "PBEsol": 0.01}, "spin_in_its_sphere_in_HSE06": {"s": 0.006, "p": 0.007}, "isotropic_a_MHz": {"DD-PBE0": 39.7, "r²SCAN": 41.6}, "core's_part_of_a_in_HSE06_MHz": -0.21, "axial_b_MHz": {"HSE06": 1.19, "DD-PBE0": 1.11, "r²SCAN": 1.39, "PBEsol": 0.81}, "principal_values_in_HSE06_MHz": [43.3, 39.7, 39.7], "axis_of_b_in_HSE06": "0.58 0.58 0.57"}, {"nucleus": "¹³C", "count": 3, "place_Å": "0.47 -3.90 -3.95", "from_the_nearest_atom_with_the_most_spin_Å": 4.42, "neighbours": "4 Si at 1.87 to 1.89 Å", "spin_on_each_atom": {"HSE06": 0.007, "DD-PBE0": 0.007, "r²SCAN": 0.008, "PBEsol": 0.007}, "spin_in_its_sphere_in_HSE06": {"s": 0.004, "p": 0.002}, "isotropic_a_MHz": {"DD-PBE0": 30.6, "r²SCAN": 30.7}, "core's_part_of_a_in_HSE06_MHz": 0.6, "axial_b_MHz": {"HSE06": 0.28, "DD-PBE0": 0.27, "r²SCAN": 0.32, "PBEsol": 0.24}, "principal_values_in_HSE06_MHz": [31.7, 30.9, 30.8], "axis_of_b_in_HSE06": "-0.52 0.61 0.61"}, {"nucleus": "¹³C", "count": 3, "place_Å": "0.47 -3.88 0.42", "from_the_nearest_atom_with_the_most_spin_Å": 3.56, "neighbours": "4 Si at 1.88 to 1.89 Å", "spin_on_each_atom": {"HSE06": 0.004, "DD-PBE0": 0.004, "r²SCAN": 0.004, "PBEsol": 0.004}, "spin_in_its_sphere_in_HSE06": {"s": 0.003}, "isotropic_a_MHz": {"r²SCAN": 21.8}, "core's_part_of_a_in_HSE06_MHz": 0.72, "axial_b_MHz": {"HSE06": 0.08, "DD-PBE0": 0.08, "r²SCAN": 0.09, "PBEsol": 0.06}, "principal_values_in_HSE06_MHz": [23.1], "axis_of_b_in_HSE06": "-0.49 0.71 -0.49"}, {"nucleus": "¹³C", "count": 1, "place_Å": "-3.89 -3.88 -3.94", "from_the_nearest_atom_with_the_most_spin_Å": 5.11, "neighbours": "4 Si at 1.89 Å", "spin_on_each_atom": {"HSE06": 0.003, "DD-PBE0": 0.003, "r²SCAN": 0.003, "PBEsol": 0.004}, "spin_in_its_sphere_in_HSE06": {"s": 0.003}, "isotropic_a_MHz": {"DD-PBE0": 20.1, "r²SCAN": 19.1}, "core's_part_of_a_in_HSE06_MHz": 0.61, "axial_b_MHz": {"HSE06": 0.06, "DD-PBE0": 0.05, "r²SCAN": 0.06, "PBEsol": 0.04}, "principal_values_in_HSE06_MHz": [20.2]}, {"nucleus": "¹³C", "count": 3, "place_Å": "0.47 0.48 4.78", "from_the_nearest_atom_with_the_most_spin_Å": 6.11, "neighbours": "4 Si at 1.89 Å", "spin_on_each_atom": {"HSE06": 0.002, "DD-PBE0": 0.002, "r²SCAN": 0.002, "PBEsol": 0.002}, "spin_in_its_sphere_in_HSE06": {"s": 0.002}, "isotropic_a_MHz": {"DD-PBE0": 12.8, "r²SCAN": 11.5}, "core's_part_of_a_in_HSE06_MHz": 0.41, "axial_b_MHz": {"HSE06": 0.02, "DD-PBE0": 0.02, "r²SCAN": 0.02, "PBEsol": 0.02}, "principal_values_in_HSE06_MHz": [12.6]}, {"nucleus": "²⁹Si", "count": 3, "place_Å": "-2.85 -2.84 -0.68", "from_the_nearest_atom_with_the_most_spin_Å": 2.71, "neighbours": "4 C at 1.87 to 1.90 Å", "spin_on_each_atom": {"HSE06": 0.024, "DD-PBE0": 0.023, "r²SCAN": 0.024, "PBEsol": 0.018}, "spin_in_its_sphere_in_HSE06": {"s": 0.001, "p": 0.001, "d": 0.006}, "isotropic_a_MHz": {"DD-PBE0": -6.04, "r²SCAN": -6.11}, "axial_b_MHz": {"HSE06": -0.56, "DD-PBE0": -0.54, "r²SCAN": -0.57, "PBEsol": -0.48}, "principal_values_in_HSE06_MHz": [-7.4, -5.8, -5.65], "axis_of_b_in_HSE06": "-0.33 -0.33 0.88"}], "agreement_between_methods": {"about": "Each is against HSE06. The overlap is 1 − Σ|s − s′|/Σ(|s| + |s′|) over all atoms, and is 1 where their spins are the same. The counts and the mean are over the shells above that have a principal value of 5 MHz or more in HSE06, and the mean is of the changes' sizes, in the principal value whose axis lies nearest to that of HSE06's largest.", "DD-PBE0": {"overlap_of_the_atoms'_spins": 0.99, "shells_with_the_same_sign_of_a": "8 of 8", "same_strongest_shell": true, "mean_change_in_the_largest_principal_value_percent": 4}, "r²SCAN": {"overlap_of_the_atoms'_spins": 0.97, "shells_with_the_same_sign_of_a": "8 of 8", "same_strongest_shell": true, "mean_change_in_the_largest_principal_value_percent": 9}, "PBEsol": {"overlap_of_the_atoms'_spins": 0.93, "shells_with_the_same_sign_of_a": "8 of 8", "same_strongest_shell": true, "mean_change_in_the_largest_principal_value_percent": 16}}, "host_crystal": {"space_group": "F-43m", "primitive_cell_Å": ["2.1783 -2.1783 0.0000", "-2.1783 0.0000 -2.1783", "2.1783 2.1783 0.0000"], "supercell_matrix": [[-3, 0, 3], [-3, 0, -3], [-3, -6, -3]], "nearest_image_Å": 13.1}, "run_times": ["a rough start in PBEsol or PBEsol+U, an HSE06 relaxation, and the couplings in HSE06 and then in the three other methods, in VASP (217 atoms): 10,801 s on 16 vCPUs (AMD EPYC)."]}